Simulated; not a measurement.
{"formula": "ScZrFeGe2", "space_group": "C2/m", "property": "magnetic moments under pressure", "method": {"name": "r²SCAN, from cells of slightly less and more volume with the shape and atoms relaxed, at 0 K", "program": "dft", "known_error": "In our tests of r²SCAN on three strongly magnetic metals, the net moment's fall with pressure was within 12% of the measured one in two of them, but three times too small in YFe₂, and in 29 crystals whose d ln m/d ln V was 1 or more, another meta-GGA found no magnetic order in half, and typically differed by a factor of two in the rest."}, "notes": ["The remaining notes are on the crystal's structure and ground state.", "r²SCAN puts the magnetic metals Cr, Fe and Co too low in energy beside many of their compounds, so one that has been made can seem unstable, most of all where that element is among its competing phases.", "r²SCAN can give a metal moments that are too large, or that the real one lacks, and can choose the wrong order."], "caution": "The crystal's structure or ground state is in some doubt; see the notes after the results.", "values": {"log_moment_slope_with_log_volume": 1.12, "hydrostatic_bulk_modulus_GPa": 119}, "structure": {"cell": {"a": 10.148, "b": 3.977, "c": 9.696, "beta": 117.95}, "sites": [["Sc", "4i", 0.0007, 0, 0.1744], ["Zr", "4i", 0.1862, 0, 0.6028], ["Fe", "4i", 0.2821, 0, 0.1358], ["Ge", "4i", 0.3553, 0, 0.929], ["Ge", "4i", 0.4798, 0, 0.6225]], "relaxed_in": "r²SCAN", "starting_structure": "a calculated one from the Open Quantum Materials Database"}, "ground_state": {"method": "r²SCAN", "program": "dft", "energy_above_hull_meV_per_atom": 47, "magnetic_order": "antiferromagnetic"}, "notes_on_the_results": {"notes": ["With 2% less and more volume (steps of 0.02 in ln V), and the shape and atoms relaxed, in the same magnetic order, the pressure changes by +2.49 and −2.29 GPa, which is a bulk modulus of 119 GPa. Each 1% of volume changes a by 0.35%, b by 0.32% and c by 0.35%, and the angles too.", "The integral of the spin density's size, which is 0.61 μB per atom, changes by −2.32% when squeezed and by +2.17% when stretched, so d ln m/d ln V is 1.12.", "The remaining notes are on the crystal's structure and ground state.", "In its magnetic order, a distortion strains the crystal by up to 0.4% and shifts atoms by up to 0.04 Å, which is averaged out in the structure that is given."]}, "run_times": {"this_property": ["r²SCAN relaxation in a fixed cell, 9 runs (20 atoms, 288 k-points, spin-polarised): from 64 s (4 steps) to 5.1 min (5 steps) on 16 vCPUs, summing to 23 min."]}}